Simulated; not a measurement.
{"film": "amorphous InGaZnO₄ of low density (5.53 g/cm³)", "defect": "one H in an oxygen vacancy", "method": "Plane-wave PAW DFT in VASP 6.6.1, with the potentials In_d, Ga_d_GW, Zn, O and H, at 450 eV, in a periodic amorphous cell of about 72 metal atoms, made self-consistent at the one k-point (¼, ¼, ¼). Each run begins with a rough one in PBEsol, which in a charged cell gives a BRMIX warning, as it starts from neutral atoms. Every run is a single point at a structure that r²SCAN relaxed in our DFT code, in a cell that a learned potential had quenched. A defect's structure is a minimum from a search about one site. It needn't be the lowest there, nor its charge the stable one. The cell has one defect for about 100 O, and a uniform background cancels any charge. Its O are matched to the perfect film's by the least movement, which also names any vacant site, and a distance from the defect is from the nearest of that site and its H. r²SCAN and LAK are meta-GGAs, and HSE06 is a screened hybrid. A quadrupole coupling, as NMR sees it, is C_Q = eQV_zz/h, where V_zz is the largest principal value in size of the electric field gradient at the nucleus, with the atoms at rest and no spin. η is that tensor's asymmetry, from 0 to 1, and near 1 the sign of C_Q means little. Q is 2.85783 for ²H, −25.58 for ¹⁷O, 772 for ¹¹⁵In, 107 for ⁷¹Ga and 122 for ⁶⁷Zn, in mb (Pyykkö, Mol. Phys. 116, 1328, 2018), the last good to 8%. The cores are frozen, so their polarisation is left out. The atoms described are any H, any hydroxyl's O, the nearest metal to any H on metal and, where electrons are trapped, the nearby metal or pair of metals whose spheres gain most s electrons in r²SCAN. Beside an H, those must also match the metals that hold the electrons in our DFT code. If that leaves no O or no metal, the most changed one is added, which is that within 4 Å whose 1s level the defect moves most, up or down. In, Ga and Zn count as bonded to O within 2.65, 2.35 and 2.5 Å, and to H within 2.45, 2.2 and 2.25, and H to O within 1.3.", "film's_making": "The film is modelled by 8 cubic, periodic and stoichiometric cells of 168 atoms, with no surface and no hydrogen of their own. A learned potential cooled each from a melt, at 10 K/ps from 1,900 to 700 K, in a swollen box that it then released, which left it less dense, with wider voids. r²SCAN relaxed the cells to zero pressure, though a cube keeps a shear stress of about 1 GPa, and aged them: it put a vacancy (neutral, and +2) or a proton at each O, or a hydride beside each metal atom, relaxed, undid that and relaxed again, and kept any form that was over 0.04 eV lower with no O–O or metal–metal bond. A wider search can still find lower ones. A sputtered or ALD film isn't made so, and its structure may differ.", "known_errors": "Against PySCF's r²SCAN with all electrons in 11 small molecules, the gradients at In, Ga and Zn were on average 10 to 12% too small with the usual potentials, and 2 to 4% with semicore ones, which free the next s and p shells. With either they were about 4% too small at O, and 3% too large at H. In four cells of amorphous InGaZnO₄, semicore potentials raised In's by 10%, Ga's by 9% and Zn's by 4%. No value here is corrected for that. In five defects' cells with the usual potentials, a cutoff of 600 eV or four k-points moved an element's in r²SCAN by under 1% on average. No larger cell was tried, and no second code has repeated a film.", "lab_check": "Against seven measured couplings of Zn, Ga and O in crystalline oxides and hydroxides, r²SCAN's median miss was 20%, which misses our bar of 15%, LAK's 20% and HSE06's 18%. r²SCAN's were 20 to 26% too small at three Ga, 43% at the one Zn, and up to 17% too large at three O. With semicore potentials, which we tried afterwards, its median miss was 18%. We found none at In or H, or in a film.", "series": "Quadrupole couplings: single H atoms in oxygen vacancies in amorphous InGaZnO₄ of low density (5.53 g/cm³)", "cell": {"name": "cell 8, site 127", "atoms_with_no_defect": "In24 Ga24 Zn24 O96", "side_Å": 13.19, "film's_density_g/cm³": 5.53}, "charge": "+1", "hydrogen_is": "H on metal", "metals_about_the_vacant_site_in_the_perfect_film": "In4", "atoms_within_4_Å_of_the_defect_or_described_below,_by_their_numbers_in_this_cell,_xyz_in_Å": "the vacant site: -0.40 0.05 0.04; H 167: 0.00 0.00 0.00; In 19: 1.29 -0.98 -1.08; In 13: 1.15 1.04 1.23; In 23: -2.09 -0.45 1.84; In 8: -2.22 0.60 -1.64; O 91: -0.37 1.24 -2.32; O 120: -3.01 -0.45 -0.05; O 82: 2.60 -0.39 0.63; O 147: -0.28 0.66 2.72; O 157: 1.44 2.45 -0.40; O 83: -0.96 -2.23 1.93; O 126: 0.09 -1.99 -2.37; O 164: -2.56 1.60 1.93; O 108: 1.45 -2.98 -0.23; Ga 32: 0.22 2.95 -1.74; O 79: 2.90 -0.09 -2.05; In 7: 0.96 -3.14 1.94; O 163: -1.99 -3.38 -0.62; O 156: -2.63 -0.97 -2.94; O 150: 1.88 -1.53 3.07", "nuclei": [{"nucleus": "²H of atom 167", "is": "an H on metal", "neighbours_(and_how_many_O_each_metal_has)": "In at 1.94 Å (4 O), In at 1.97 Å (4 O); nearest O at 2.66 and 2.71 Å", "C_Q_MHz": {"r²SCAN": -0.03, "LAK": -0.032, "HSE06": -0.032}, "η": {"r²SCAN": 0.74, "LAK": 0.73, "HSE06": 0.75}}, {"nucleus": "¹⁷O of atom 91", "is": "the most changed O within 4 Å", "neighbours_(and_how_many_O_each_metal_has)": "Ga at 1.90 Å (4 O), Zn at 1.95 Å (5 O), In at 2.07 Å (4 O)", "from_the_defect_Å": 2.65, "in_the_perfect_film": "Ga at 1.86 Å (4 O), Zn at 1.91 Å (4 O), In at 2.10 Å (5 O)", "moved_from_there_Å": 0.13, "in_the_perfect_film_in_r²SCAN": {"C_Q_MHz": 4.34, "η": 0.02}, "C_Q_MHz": {"r²SCAN": 4.36, "LAK": 4.05, "HSE06": 4.57}, "η": {"r²SCAN": 0.45, "LAK": 0.44, "HSE06": 0.47}}, {"nucleus": "¹¹⁵In of atom 19", "is": "the nearest metal to an H on metal", "neighbours": "O at 2.03, 2.08, 2.18 and 2.23 Å; H at 1.94 Å; nearest metal In at 3.06 Å", "from_the_defect_Å": 1.94, "in_the_perfect_film": "O at 2.04, 2.11, 2.16, 2.21 and 2.21 Å; nearest metal In at 3.06 Å", "moved_from_there_Å": 0.12, "in_the_perfect_film_in_r²SCAN": {"C_Q_MHz": -227, "η": 0.92}, "C_Q_MHz": {"r²SCAN": -239, "LAK": -235, "HSE06": -256}, "η": {"r²SCAN": 0.85, "LAK": 0.87, "HSE06": 0.82}}], "other_atoms_within_4_Å": {"columns": "the atom (and its neighbours), its distance from the defect in Å, C_Q in MHz in the perfect film in r²SCAN, the same here in r²SCAN, LAK and HSE06, and η here in r²SCAN", "rows": ["In 13 (4 O and 1 H, was 5 O) 1.97 246 216 213 226 0.33", "In 23 (5 O, was 6 O) 2.51 -204 245 242 256 0.81", "In 8 (4 O, was 5 O) 2.54 -149 289 284 304 0.11", "O 120 (In2Zn, was In3Zn) 2.66 2.62 4.61 4.37 4.84 0.55", "O 82 (In4) 2.71 3.26 3.01 2.85 3.13 0.57", "O 147 (In3Zn) 2.75 -1.89 -2.63 -2.49 -2.72 0.44", "O 157 (InGa2) 2.87 6.13 6.28 5.85 6.50 0.03", "O 83 (In3Ga) 3.01 -2.26 -2.78 -2.54 -2.96 0.88", "O 126 (In2Zn) 3.09 5.14 5.28 4.78 5.58 0.39", "O 164 (In3) 3.26 5.19 5.21 4.63 5.52 0.39", "O 108 (In3Ga) 3.32 -1.85 -1.68 -1.67 -1.64 0.20", "Ga 32 (4 O) 3.43 -10.6 12.3 12.4 12.8 0.90", "O 79 (In2Ga) 3.55 5.39 5.41 4.95 5.64 0.09", "In 7 (6 O) 3.81 146 140 137 149 0.48", "O 163 (In2Ga) 3.83 6.87 6.90 6.55 7.11 0.16", "O 156 (In3Zn) 3.86 -1.03 0.86 0.83 0.95 0.47", "O 150 (In3Zn) 3.91 -2.39 -2.32 -2.24 -2.33 0.50"]}, "run_times": ["r²SCAN ground state, with core levels and field gradients, in VASP, 2 runs (168 atoms): 618 to 925 s each on 16 vCPUs (AMD EPYC, Intel Xeon).", "LAK ground state, with core levels and field gradients, in VASP (168 atoms): 901 s on 16 vCPUs (AMD EPYC).", "HSE06 ground state, with core levels and field gradients, in VASP (168 atoms): 2,989 s on 16 vCPUs (Intel Xeon)."]}